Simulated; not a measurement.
{"formula": "Tm4O4(BO3)Cl", "space_group": "P2_1/c", "property": "point defect", "of": {"defect": "Eu on Tm's site", "site": ["Tm", "4e", 0.3178, 0.6147, 0.7778]}, "method": {"name": "HSE06 supercell at one k-point, with the atoms held where r²SCAN left them after a search in PBEsol, and corrected for its size", "program": "VASP 6.6.1, with our DFT code for the band gap and the permittivities, and pydefect 0.10.1 for the correction", "known_error": "Levels of a 4f shell weren't checked against measurement, but in r²SCAN Eu's lay 1.1 and 2.9 eV nearer the valence band, in two crystals, than an empirical model of spectra puts them."}, "notes": ["VASP then ran HSE06 on four of the defect's structures and on the perfect cell, with the atoms held. Those are the states that were stable in r²SCAN or might become so, with any other spin that lay lowest in PBEsol but that neither of the two could hold, and the hybrid hasn't tested any other charge. The valence-band top is the perfect cell's highest level, moved by r²SCAN's step from its k-point to the true top, and the gap of 6.5 eV is HSE06's by our DFT code. The 4f electrons of Tm are held in the core, so any band edge, level or trapping that they would bring is left out.", "Where Eu has a partly filled d or f shell, its levels are less sure, since its structures and spins come from semilocal functionals, and a hybrid too can misplace such a shell. Spin–orbit coupling is left out, though it is strong in the f shell of Eu.", "Each charge's spin was set by Hund's rule. An electron that might trap itself beside it wasn't sought. Only the nearest neighbours are listed, so longer bonds may be left out.", "The remaining notes are on the crystal's structure and ground state.", "Tm is calculated as trivalent, with its 4f electrons held in the core, so their moment and levels are left out. Its PAW file is pslibrary's, regenerated with an added f projector that was set by agreement with VASP.", "Tm's empty 4f level may really lie below the conduction band, and narrow the gap.", "The gap in r²SCAN is usually too narrow, unless a real 4f level lies inside it."], "values": {"host_band_gap_eV": 6.53, "stable_charges": [1, 0, -1, -2], "transition_levels": [{"charges": "+1/0", "above_valence_band_eV": 0.25, "below_conduction_band_eV": 6.28}, {"charges": "0/-1", "above_valence_band_eV": 3.85, "below_conduction_band_eV": 2.68}, {"charges": "-1/-2", "above_valence_band_eV": 6.2, "below_conduction_band_eV": 0.34}]}, "structure": {"cell": {"a": 8.403, "b": 7.875, "c": 11.953, "beta": 118.92}, "sites": [["Tm", "4e", 0.0677, 0.1403, 0.4184], ["Tm", "4e", 0.0722, 0.6169, 0.4067], ["Tm", "4e", 0.295, 0.1239, 0.7768], ["Tm", "4e", 0.3178, 0.6147, 0.7778], ["B", "4e", 0.3701, 0.1317, 0.0859], ["O", "4e", 0.04, 0.1226, 0.5971], ["O", "4e", 0.0765, 0.6205, 0.5928], ["O", "4e", 0.1809, 0.1176, 0.2825], ["O", "4e", 0.1874, 0.6374, 0.2716], ["O", "4e", 0.2705, 0.1091, 0.9559], ["O", "4e", 0.3869, 0.2072, 0.6334], ["O", "4e", 0.4415, 0.5022, 0.6674], ["Cl", "4e", 0.3802, 0.6552, 0.0293]], "relaxed_in": "r²SCAN", "starting_structure": "a calculated one from the Materials Project"}, "ground_state": {"method": "r²SCAN", "program": "our DFT code", "energy_above_hull_meV_per_atom": 2, "magnetic_order_without_4f_moments": "none"}, "notes_on_the_results": {"notes": ["Charges from +2 to −2 were calculated, in a supercell of 104 atoms whose images lie 11.5 Å apart. There, at one mean-value k-point, away from Γ, VASP relaxed 19 defect structures with PBEsol, and then, with r²SCAN, the best at each charge that the defect held. A relaxation stops, often at its first step in the second functional, once it is predicted to gain under 4 meV more in the first or 8 meV in the second, and that gain is counted. One that runs out of steps may have up to 50 meV left. The size correction (after Kumagai and Oba) uses a static permittivity of 9.2 to 12.7 by axis. Of three sites it is on the one that is lowest at a charge of 0, by 0.02 and 0.15 eV in PBEsol. Its other charges were started only there, and on another site its levels may differ. Of the four sites that Tm has, only three were calculated.", "As the Fermi level rises through the gap, the defect's charge goes from +1 to 0, then −1, then −2. (+1/0) lies 0.25 eV above the valence-band top and 6.28 eV below the conduction-band bottom. (0/−1) lies 3.85 eV above the valence-band top and 2.68 eV below the conduction-band bottom. (−1/−2) lies 6.20 eV above the valence-band top and 0.34 eV below the conduction-band bottom.", "Counting from the valence-band top, the study from r²SCAN's energies, in the same gap, has (+1/0) at 0.68 eV; (0/−1) at 3.61 eV; (−1/−2) at 6.15 eV.", "At a charge of 0, with six unpaired electrons and 99% of the atoms' spin on one Eu, it has 5 O at 2.25 to 2.43 Å and 1 Cl at 2.86 Å, where Tm had 5 O at 2.16 to 2.30 Å and 1 Cl at 2.81 Å. At a charge of −1, with seven unpaired electrons and 99% of the atoms' spin on one Eu, it has 5 O at 2.38 to 2.53 Å and 2 Cl at 2.93 to 3.15 Å, where Tm had 5 O at 2.16 to 2.30 Å and 2 Cl at 2.81 to 3.26 Å. At a charge of +1, with five unpaired electrons and 85% of the atoms' spin on one Eu, it has 5 O at 2.22 to 2.40 Å and 1 Cl at 2.83 Å, where Tm had 5 O at 2.16 to 2.30 Å and 1 Cl at 2.81 Å. At a charge of −2, with eight unpaired electrons and 90% of the atoms' spin on one Eu, it has 5 O at 2.37 to 2.56 Å and 2 Cl at 2.91 to 3.17 Å, where Tm had 5 O at 2.16 to 2.30 Å and 2 Cl at 2.81 to 3.26 Å.", "In the study in r²SCAN, the last hole at a charge of +1 is bound hardly more deeply, if at all, than one that traps itself in the perfect crystal, which gains 0.88 eV with its self-interaction avoided. So it may belong or pass to the host, and that charge may not be stable. In the study in r²SCAN, the last electron at a charge of −2 is bound hardly more deeply, if at all, than one that traps itself in the perfect crystal, which gains perhaps 0.82 eV with its self-interaction avoided. So it may belong or pass to the host, and that charge may not be stable. HSE06 often makes so wide a gap too narrow, by a few tenths of an eV or, in the widest, by over 2 eV, so levels may lie further from one edge or both than is given, and one just inside the true gap may be missed."]}, "run_times": {"this_property": ["Our DFT code, r²SCAN single point (52 atoms, 18 k-points): 16 s on 16 vCPUs (AMD EPYC).", "Our DFT code, HSE06 single point with band energies (52 atoms, 12 k-points, bands at 1 k-point): 3.5 min on 32 vCPUs (AMD EPYC).", "Our DFT code, r²SCAN single point with band energies (52 atoms, 30 k-points, bands at 4 k-points): 17 s on 16 vCPUs (AMD EPYC).", "Our DFT code, r²SCAN DFPT Γ-point phonons, permittivity and Born charges with their ground state (52 atoms, 18 k-points, 32-point k-mesh for the field's response in a reduced basis): 62 min on 16 vCPUs (AMD EPYC).", "pydefect, finite-size charge corrections, 21 runs: 2 to 4 s each on 4 vCPUs, summing to 52 s.", "Its runs, timed or not, include those on the perfect crystal, and the semilocal search for the defect's structures."]}}